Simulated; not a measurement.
{"formula": "Th3Am2O9", "space_group": "I-4m2", "property": "band gap", "method": {"name": "HSE06, without phonons or spin–orbit coupling", "program": "our DFT code", "known_error": "We have no test on such magnets, and in our tests on four magnetic dioxides of actinides HSE06 missed the measured gap by 0.3 eV on average."}, "notes": ["With americium this gap may depend on the code: in our one test, of its diiodide, VASP's was 0.4 eV narrower than our DFT code's.", "HSE06 with spin–orbit coupling isn't set up here for magnets.", "Spin–orbit coupling, which is left out, splits a partly filled f shell, and may change this gap markedly.", "The remaining notes are on the crystal's structure and ground state.", "Nearly all the compounds of Am from which the hull is built are copies of like elements' compounds, so a missing competing phase is likelier than usual.", "A partly filled 5f shell has several states in r²SCAN, and a calculation can end in one that is up to 0.1 eV per atom above the lowest, with another gap and another ranking of the magnetic orders. In our tests against measurement, r²SCAN bound trivalent americium too weakly, by about 0.8 eV for each Am atom, and tetravalent by 0.4. So it can make americium divalent where it really isn't.", "The ground state's moments on americium are the spins alone, without the orbital moments that spin–orbit coupling brings. In trivalent americium, the usual kind, the orbital moment cancels the spin, so americium may really have no moment.", "r²SCAN puts the filled 5f levels of americium too high and the empty ones too low, so the real gap may be much wider than r²SCAN's, as it was by 1.5 to 2 eV in our tests of three dioxides.", "r²SCAN can choose the wrong magnetic order, or give one to a crystal that really has none."], "caution": "The crystal's structure or ground state is in some doubt; see the notes after the results.", "values": {"band_gap_eV": 1.96, "gap_type": "direct", "valence_top_at": "Γ", "conduction_bottom_at": "Γ", "least_direct_gap_eV": 1.96, "band_gap_with_spin_orbit_eV": null}, "structure": {"cell": {"a": 3.943, "c": 27.722}, "sites": [["Th", "2a", 0, 0, 0], ["Th", "4e", 0, 0, 0.3986], ["Am", "4e", 0, 0, 0.197], ["O", "2c", 0, 0.5, 0.25], ["O", "4f", 0, 0.5, 0.0486], ["O", "4f", 0, 0.5, 0.1486], ["O", "4f", 0, 0.5, 0.5528], ["O", "4f", 0, 0.5, 0.6556]], "relaxed_in": "r²SCAN", "starting_structure": "a guess, made by putting other elements into another crystal's structure, with its cell estimated from like compounds, by learned potentials and a fit to DFT's volumes"}, "ground_state": {"method": "r²SCAN", "program": "our DFT code", "energy_above_hull_meV_per_atom": 48, "band_gap_eV": 0.15, "band_gap_with_spin_orbit_eV": 0.0, "magnetic_order": "ferromagnetic", "kind_of_order_is_decided_in_this_method": false}, "notes_on_the_results": {"notes": ["Both edges belong to the majority spin.", "The remaining notes are on the crystal's structure and ground state.", "The magnetic order is undecided, since the lowest states are too close to rank with confidence."]}, "run_times": {"this_property": ["Our DFT code, HSE06 single point with band energies, 2 runs (14 atoms, 49 k-points, bands at 5 k-points, spin-polarised): 2.4 to 3.0 min each on 16 vCPUs (AMD EPYC).", "Our DFT code, PBEsol+U single point, 2 runs (14 atoms, 25 k-points, spin-polarised): 30 to 31 s each on 4 vCPUs (Intel Xeon).", "Our DFT code, PBEsol+U search for the lowest filling of the orbitals (14 atoms, 25 k-points, spin-polarised, light settings): 90 s on 4 vCPUs (Intel Xeon).", "Together these used 96 vCPU-minutes."]}}